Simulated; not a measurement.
{"formula": "Ag5In2Sn2", "space_group": "P-1", "property": "electric field gradients and quadrupole couplings", "method": {"name": "r²SCAN", "program": "dft", "known_error": "In our tests on 74 crystals, 83 quadrupole couplings of various elements lay typically 10% from the measured ones, and within 25% four times in five, though small ones can be far off."}, "notes": ["The gradients are for atoms at rest. Vzz is the tensor's principal value of largest size. A coupling is the size of eQVzz/h, for the isotope's tabulated quadrupole moment Q (Stone, IAEA, INDC(NDS)-0833, 2021). A site's number counts its element's sites in the structure's order.", "Spin–orbit coupling is left out, which can move the gradients at and beside In and Sn. In our tests it moved some heavy elements' by next to nothing, and Bi's in Bi₂Se₃ by over half.", "The remaining notes are on the crystal's structure and ground state.", "The crystal's structure is within 0.1 Å of space group C2/m.", "r²SCAN puts grey tin, the reference for Sn, about 0.1 eV per atom too far below white tin, the metal (against the real difference in Mehl et al., arXiv:2010.07168). So a metal's formation energy can be about 0.1 eV too high for each Sn atom, as our fit to measured intermetallics also finds, with a wide scatter. That changes its energy above the hull only where elemental Sn is a competing phase."], "caution": "Some of these results are doubtful; see the notes after them.", "values": {"sites": {"Ag1": {"Vzz_1e21_V_per_m2": -3.34, "asymmetry": 0.14}, "Ag2": {"Vzz_1e21_V_per_m2": -1.94, "asymmetry": 0.33}, "Ag3": {"Vzz_1e21_V_per_m2": -1.92, "asymmetry": 0.49}, "In": {"Vzz_1e21_V_per_m2": -1.72, "asymmetry": 0.72, "Vzz_axis": "at 58° to its shortest bond (to Ag)", "isotope": "115In", "quadrupole_coupling_size_MHz": 32.2, "highest_NQR_line_MHz": 5.13}, "Sn": {"Vzz_1e21_V_per_m2": -8.44, "asymmetry": 0.12}}}, "structure": {"cell": {"a": 3.242, "b": 5.245, "c": 11.865, "alpha": 100.9, "beta": 90.26, "gamma": 108.29}, "sites": [["Ag", "1a", 0, 0, 0], ["Ag", "2i", 0.1317, 0.2635, 0.4433], ["Ag", "2i", 0.3041, 0.6044, 0.098], ["In", "2i", 0.3905, 0.7874, 0.7961], ["Sn", "2i", 0.3776, 0.7611, 0.3463]], "relaxed_in": "r²SCAN", "starting_structure": "a calculated one from the Alexandria database"}, "ground_state": {"method": "r²SCAN", "program": "dft", "energy_above_hull_meV_per_atom": 104, "magnetic_order": "none"}, "notes_on_the_results": {"notes": ["At In, a coarser mesh of k-points changes the gradient by 8%.", "By Löwdin's projections, In's p orbital along the axis of Vzz holds 0.79 electrons, and the two across it 0.71 each on average. These counts move charge from anions to cations, so they compare only between sites with like neighbours, and to about 0.03 electron. In our tests an imbalance of under 0.2 electron followed the gradient poorly.", "At Ag1, Ag2, Ag3 and Sn, a coarser mesh of k-points may change the gradient by up to a quarter, or by 0.04 × 10²¹ V/m² where it is small."]}, "run_times": {"this_property": ["r²SCAN single point with electric field gradients, 2 runs (9 atoms): 31 s (1,152 k-points) and 58 s (2,400 k-points) on 16 vCPUs (AMD EPYC).", "r²SCAN single point (9 atoms, 520 k-points): 21 s on 16 vCPUs (AMD EPYC).", "Together these used 29 vCPU-minutes."]}}